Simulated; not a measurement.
{"title": "A matched pair for the selective deposition of Ru: RuCp₂, with no inhibitor, on Ru(0001) and on Al₂O₃", "precursor": "RuCp₂ [bis(cyclopentadienyl)ruthenium]", "co-reactant": "H₂ [hydrogen]", "series": ["Selective deposition: each precursor, with no inhibitor, on two surfaces. The first is bare Ru(0001), and the second is amorphous Al₂O₃ with 7.2 OH per nm²", "Selective deposition: RuCp₂ [bis(cyclopentadienyl)ruthenium], with no inhibitor, on two surfaces. The first is bare Ru(0001), and the second is each member in turn"], "method": "Plane-wave PAW DFT, on periodic slabs. Learned potentials quenched any glass and proposed the poses and paths, and r²SCAN+rVV10 refined the lowest, so it gives the structures, bond lengths and charges. The other functionals' energies are single points on those structures, with hybrids only where the slab has a gap. A lower pose or path may exist, and only a few sorts of first reaction were searched.", "known_errors": "Such calculations failed our test of whether they predict a measured selectivity. A kinetic rule, which we fixed beforehand, turned their energies into a call of growth on one surface, on the other, or with no selectivity. It was right for 22 of 50 published cases (44%), where always saying “no selectivity” is right for 25. Of the 25 selective cases it got 6 and had 3 backwards, and it called 9 of the other 25 selective. Where all the functionals agreed it was right for 19 of 38. On 24 further cases it got 11, as does that same guess. This tests the slabs, the energies and that rule together, and says nothing of any one energy's accuracy. The simpler comparisons of rates that are given here weren't tested themselves, and neither they nor the methods' agreement should be read as a forecast of whether or where a film grows. Each surface is one small, ideal patch, which is taken to stay as it is. A rate is that of the most reactive site that was found, however scarce, so a face with few such sites can seem as reactive as one with many. Steps, grain boundaries, dirt, later reactions, the precursor's decomposition in the gas and the growth of nuclei are left out, so a ratio of first steps' rates isn't a film's selectivity. This method's transition states missed our check against measurements: r²SCAN+rVV10 put 18 of 19, mostly of small molecules on silicon and metals, lower against the gas than experiments do, and was off by 0.38 eV on average (76% of their mean size, or 3.7 decades in a rate at 250 °C), and rev-vdW-DF2 by 0.30 eV (59%). A second check judged r²SCAN+rVV10's mean errors by pass marks that we fixed beforehand. Its measurements are mostly of small molecules, and its desorptions mostly of weakly bound ones, near 200 K. The 55 free-energy barriers to desorption from metals were 22% off, mostly too high, which passes, but is no better than guessing one value for all (rev-vdW-DF2 was 30% off, mostly too low, and misses). Without Au and Ag r²SCAN+rVV10's error is 32%, which would miss. The 31 on bare oxides and graphite were 18% off, which passes (rev-vdW-DF2 was 29% off, and misses). The 20 prefactors of desorption were 1.5 decades off, mostly too high, which only just passes, but is no better than guessing one value for all. The 16 free-energy barriers to a first reaction on metals were 26% off, mostly too low, which misses (rev-vdW-DF2 was 26% off, mostly too low, and misses). The 14 free-energy barriers to a layer's decomposition on metals were 51% off, mostly too high, which misses, and is no better than guessing one value for all (rev-vdW-DF2 was 50% off, and misses). The worst was four times too high, in a perfect layer that left its fragments no free site, and 3 more layers gave no value. The 10 chances that a precursor reacts at a collision were 4.2 decades off, too high in 8, which misses, and is no better than guessing one value for all (rev-vdW-DF2 was 4.0 decades off, too high in 8, and misses). About half of those references are our estimates from the dose that saturates a face, whereas the calculation is for its best site. The 12 chances that H₂ or CH₄ reacts at a collision with a metal were 1.6 decades off, too high in 12, which passes (rev-vdW-DF2 was 1.0 decades off, too high in 10, and passes). The 43 full layers' densities were 27% off, which misses. On metals the outcome was right for 42 of 43 molecules that react on heating, and 18 of 27 that leave whole, which misses. Another 5 of its slowest cases hadn't ended. No rate was checked for a precursor of Mo, Ru or Hf, on a native oxide, or for any precursor on a layer. The Al₂O₃ slab isn't in its lowest form. The values here count from the slab as it was prepared, unless they say otherwise.", "definitions": "Energies are electronic ones, in eV, with no zero-point term. A binding energy, a top and a reaction energy count from the surface and the molecule apart, and are negative where they lie lower. A reaction's top is its highest saddle, or what stands in for one, and its products may lie higher still. Its barrier is that top above the whole molecule's bound state, as it's given. No barrier was searched between that state and the gas or a path's start, so the desorption barrier is taken as the binding's size. A reaction's values are those of the site where its path was followed, and its product may lie lower at another. A table of the fastest reaction's rates takes each method's own fastest at each temperature. A star marks what is bound to the surface, and ·H a molecule or ligand that has taken up a hydrogen.", "rates": {"about": "Rates are by transition-state theory, from each named method's energies on r²SCAN+rVV10's structures, with a value for each temperature. The spread is the range of the methods' logarithms. rev-vdW-DF2 and optB88-vdW are close kin, so their agreement shows little. Gases are ideal, with their translation, rigid rotation, symmetry number and spin. Calculated vibrations are r²SCAN+rVV10's harmonic ones, of the whole molecule and of the surface's light atoms that it engages. A small imaginary one counts as real, and any under 50 cm⁻¹ is raised to that. Estimated vibrations come from a rule of ours, which turns a gas's rigid motions into soft vibrations and is fitted to calculated ones, so their prefactors are only typical ones. On 919 calculated states, most of them outside that fit, it misses the free energy's thermal part by 12% on average (about 13-fold in a rate at 280 °C), and by far more with bulky ligands, so it's shifted to match a like calculated state where there is one. Where H₂ meets a precursor's fragment, the estimate for a top or an added product is instead the median of the like calculated ones, which misses those by 7% on average. Every site is taken to cover 0.2 nm², to match the calculated one, to ignore its neighbours and to trap each molecule that strikes it while it's empty. Desorption follows from that by detailed balance. “At once” marks a constant over kT/h, about 10¹³ s⁻¹, where this theory fails and no spread is given. A reaction's rate is how fast an unreacted site is converted for good, if that were its only reaction. A product can fall back until its by-product leaves, or until a further step uses it up, which is assumed to take a second. Only the time that a site spends unreacted is counted, so a rate can exceed that step's. An H atom that splits off an arriving molecule on a metal is assumed not to return. The rate includes the wait for a molecule, so it can't exceed the collisions, and methods that all reach that limit may still differ on the barrier. Tunnelling, other conformers and a weakly bound molecule's free gliding are left out, so the spread isn't the whole error. These are single steps on an ideal face, and not rates of growth.", "celsius": [150, 250, 350], "pressures_Pa": {"precursor": 10, "co-reactant": 100}}, "surfaces": {"Ru(0001)": {"is": "bare Ru(0001)", "work_function_eV": {"r²SCAN+rVV10": 5.15}}, "Al₂O₃": {"is": "amorphous Al₂O₃ with 7.2 OH per nm²", "note": "This is one patch of 1.1 nm² of one glass, whose sites differ from each other and from other patches'.", "slab's_band_edges_from_the_vacuum_eV": {"r²SCAN+rVV10": {"highest_filled": -6.72, "lowest_empty": -2.14}, "HSE06-D3(BJ)": {"highest_filled": -7.6, "lowest_empty": -1.92}}}}, "precursor_on_the_clean_surfaces": {"Ru(0001)": {"cell": "1.01 nm², 64 atoms before the gas, 3×3 k-points and 510 eV", "doubts": ["Some of these results are doubtful; see the notes after them."], "whole_molecule": {"held_by": "3 bonds between its Ru and the face's Ru and 6 bonds between its C and the face's Ru", "shortest_distances_Å": {"its Ru to the face's Ru": 2.47, "its C to the face's Ru": 2.13}, "its_most_stretched_bond": "Ru–C, by 111%", "bader_charge_of_the_bound_molecule_e": -0.47, "binding_energy_eV": {"r²SCAN+rVV10": -2.71, "rev-vdW-DF2": -2.33, "optB88-vdW": -2.21, "spread": "0.50 eV (18%)"}, "vibrations": "calculated"}, "fastest_reaction_by_r²SCAN+rVV10_at_250_C": {"equation": "RuCp₂ → C₁₀H₉Ru* + H*, by C–H scission", "doubts": ["Some of these results are doubtful; see the notes after them."], "sort": "scission of one of its C–H bonds", "lengths_at_its_top_Å": {"C–H, parting": 1.55}, "bader_charge_of_the_gas's_atoms_at_its_end_e": -0.76, "vibrations": "calculated", "log10_prefactor_per_second_at_250_C": 12.5, "notes_on_the_results": {"doubts": ["By r²SCAN+rVV10 at 250 °C its H could return within a second, so its rate holds only if that H is carried off."]}}, "log10_rate_of_the_fastest_reaction_per_site_per_second": {"r²SCAN+rVV10": [4.2, 4.2, 4.1], "rev-vdW-DF2": [4.2, 4.2, 4.1], "optB88-vdW": [4.2, 4.2, 4.1], "spread": [0.0, 0.0, 0.0]}, "notes_on_the_results": {"doubts": ["The bound molecule comes within 2.9 Å of its periodic image, so its energy includes that contact.", "The bound molecule has a bond far longer than in the gas (Ru–C, by 111%), so it's only loosely called whole. Its binding, and the barriers that count from it, are those of a molecule that has already opened or partly come apart."]}}, "Al₂O₃": {"cell": "1.11 nm², 111 atoms before the gas, 1×1 k-points and 540 eV", "whole_molecule": {"held_by": "no bond or hydrogen bond, going by distances", "shortest_distances_Å": {"its Ru to the face's H": 2.82}, "bader_charge_of_the_bound_molecule_e": 0.02, "binding_energy_eV": {"r²SCAN+rVV10": -0.9, "rev-vdW-DF2": -0.78, "optB88-vdW": -1.02, "HSE06-D3(BJ)": -0.99, "ωB97M-V": -0.96, "spread": "0.24 eV (27%)"}, "vibrations": "calculated", "desorption": {"log10_prefactor_per_second_at_250_C": 16.4, "log10_rate_constant_per_second": {"r²SCAN+rVV10": [7.1, 8.9, 10.1], "rev-vdW-DF2": [8.5, 10.0, 11.0], "optB88-vdW": [5.5, 7.6, 9.0], "HSE06-D3(BJ)": [5.9, 7.9, 9.3], "ωB97M-V": [6.3, 8.2, 9.5], "spread": [3.0, 2.4, 2.0]}}}, "fastest_reaction_by_r²SCAN+rVV10_at_250_C": {"equation": "O–H* + RuCp₂ → O–Ru(C₅H₅)* + CpH", "sort": "exchange of its C₅H₅ with the face's O–H", "lengths_at_its_top_Å": {"O–H, parting": 1.99, "H–C, forming": 1.12, "Ru–O, forming": 3.0}, "reaction_energy_with_the_by_product_in_the_gas_eV": {"r²SCAN+rVV10": 1.57, "rev-vdW-DF2": 1.62, "optB88-vdW": 1.33, "HSE06-D3(BJ)": 1.53, "ωB97M-V": 1.49, "spread": "0.29 eV (18%)"}, "desorption_barrier_of_the_by_product_eV": {"r²SCAN+rVV10": 0.99, "rev-vdW-DF2": 1.0, "optB88-vdW": 0.99, "HSE06-D3(BJ)": 0.75, "ωB97M-V": 0.68, "spread": "0.32 eV (32%)"}, "vibrations": "calculated", "log10_prefactor_per_second_at_250_C": 11.8}, "log10_rate_of_the_fastest_reaction_per_site_per_second": {"r²SCAN+rVV10": [-15.9, -13.0, -11.0], "rev-vdW-DF2": [-16.0, -13.0, -11.0], "optB88-vdW": [-12.7, -10.4, -8.8], "HSE06-D3(BJ)": [-17.2, -14.0, -11.9], "ωB97M-V": [-18.0, -14.6, -12.4], "spread": [5.3, 4.2, 3.6]}, "other_reactions": [{"equation": "RuCp₂ → Ru(C₅H₅)* + C₅H₅*", "doubts": ["Some of these results are doubtful; see the notes after them."], "notes_on_the_results": {"doubts": ["At 250 °C its product mostly falls back.", "A stretch of its way has no located saddle, and a higher one may lie there.", "One of its bonds parts where no saddle was located, so its saddle is that of another stage.", "Its saddle is very loose, or another motion's.", "Its reaction energy is that of a lower form of the product, to which no way was calculated."]}}]}}, "co_reactant_on_the_clean_surface": {"Ru(0001)": {"cell": "1.01 nm², 64 atoms before the gas, 3×3 k-points and 510 eV", "doubts": ["Some of these results are doubtful; see the notes after them."], "whole_molecule": {"held_by": "2 bonds between its H and the face's Ru", "shortest_distances_Å": {"its H to the face's Ru": 1.7}, "its_most_stretched_bond": "H–H, by 28%", "bader_charge_of_the_bound_molecule_e": -0.07, "binding_energy_eV": {"r²SCAN+rVV10": -0.68, "rev-vdW-DF2": -0.51, "optB88-vdW": -0.43, "spread": "0.25 eV (37%)"}, "vibrations": "calculated", "desorption": {"log10_prefactor_per_second_at_250_C": 14.7, "log10_rate_constant_per_second": {"r²SCAN+rVV10": [7.1, 8.5, 9.5], "rev-vdW-DF2": [9.1, 10.2, 10.9], "optB88-vdW": [10.1, 11.0, 11.6], "spread": [3.0, 2.5, 2.1]}}}, "fastest_reaction_by_r²SCAN+rVV10_at_250_C": {"equation": "H₂ → H* + H*", "doubts": ["Some of these results are doubtful; see the notes after them."], "sort": "scission of its H–H bond", "lengths_at_its_top_Å": {"H–H, parting": 1.17}, "bader_charge_of_the_gas's_atoms_at_its_end_e": -0.56, "barrier_eV": {"r²SCAN+rVV10": 0.02, "rev-vdW-DF2": 0.03, "optB88-vdW": 0.04, "spread": "0.02 eV"}, "top_eV": {"r²SCAN+rVV10": -0.66, "rev-vdW-DF2": -0.48, "optB88-vdW": -0.38, "spread": "0.28 eV (42%)"}, "reaction_energy_eV": {"r²SCAN+rVV10": -1.38, "rev-vdW-DF2": -1.17, "optB88-vdW": -1.04, "spread": "0.34 eV (25%)"}, "vibrations": "calculated", "notes_on_the_results": {"doubts": ["By r²SCAN+rVV10 at 250 °C its H could return within a second, so its rate holds only if that H is carried off."]}}, "log10_rate_of_the_fastest_reaction_per_site_per_second": {"r²SCAN+rVV10": [6.3, 6.2, 6.2], "rev-vdW-DF2": [6.3, 6.2, 6.2], "optB88-vdW": [6.3, 6.2, 6.2], "spread": [0.0, 0.0, 0.0]}, "notes_on_the_results": {"doubts": ["The bound molecule has a bond far longer than in the gas (H–H, by 28%), so it's only loosely called whole."]}}}, "co_reactant_on_what_the_precursor_leaves_at_250_C": {"Al₂O₃": {"the_fragment": "It's the product of O–H* + RuCp₂ → O–Ru(C₅H₅)* + CpH. The fragment is taken as given. By r²SCAN+rVV10 at 250 °C and 10 Pa it forms at 10^-13.0 s⁻¹ for each site. An atom that is called the face's may be the fragment's.", "cell": "1.11 nm², 121 atoms before the gas, 1×1 k-points and 540 eV", "doubts": ["Some of these results are doubtful; see the notes after them."], "whole_molecule": {"held_by": "2 bonds between its H and the face's Ru", "shortest_distances_Å": {"its H to the face's Ru": 1.68}, "its_most_stretched_bond": "H–H, by 20%", "bader_charge_of_the_bound_molecule_e": -0.05, "binding_energy_eV": {"r²SCAN+rVV10": -0.22, "rev-vdW-DF2": -0.14, "optB88-vdW": -0.12, "HSE06-D3(BJ)": -0.18, "ωB97M-V": -0.19, "spread": "0.10 eV (45%)"}, "vibrations": "calculated", "desorption": {"log10_rate_constant_per_second": {"r²SCAN+rVV10": ["at once", "at once", "at once"], "rev-vdW-DF2": ["at once", "at once", "at once"], "optB88-vdW": ["at once", "at once", "at once"], "HSE06-D3(BJ)": ["at once", "at once", "at once"], "ωB97M-V": ["at once", "at once", "at once"]}}}, "fastest_reaction_by_r²SCAN+rVV10_at_250_C": {"equation": "Ru(C₅H₅)* + H₂ → RuH(C₅H₅)* + H*, with that H on an atom that held the fragment", "doubts": ["Some of these results are doubtful; see the notes after them."], "sort": "scission of its H–H bond across the fragment's bond to the face", "lengths_at_its_top_Å": {"H–H, parting": 1.11, "H–O, forming": 1.23, "Ru–H, forming": 1.71}, "bader_charge_of_the_gas's_atoms_at_its_end_e": 0.14, "barrier_eV": {"r²SCAN+rVV10": 1.04, "rev-vdW-DF2": 1.0, "optB88-vdW": 1.03, "HSE06-D3(BJ)": 1.0, "ωB97M-V": 1.11, "spread": "0.11 eV (11%)"}, "top_eV": {"r²SCAN+rVV10": 0.82, "rev-vdW-DF2": 0.86, "optB88-vdW": 0.92, "HSE06-D3(BJ)": 0.82, "ωB97M-V": 0.92, "spread": "0.10 eV (12%)"}, "reaction_energy_eV": {"r²SCAN+rVV10": 0.13, "rev-vdW-DF2": 0.23, "optB88-vdW": 0.29, "HSE06-D3(BJ)": 0.03, "ωB97M-V": 0.1, "spread": "0.26 eV (200%)"}, "vibrations": "calculated", "log10_prefactor_per_second_at_250_C": 13.2, "notes_on_the_results": {"doubts": ["By r²SCAN+rVV10 at 250 °C its product mostly falls back, so its rate rests on the assumed further step, and would be higher if that is quicker."]}}, "log10_rate_of_the_fastest_reaction_per_site_per_second": {"r²SCAN+rVV10": [-13.1, -12.4, -12.0], "rev-vdW-DF2": [-14.3, -13.4, -12.8], "optB88-vdW": [-14.6, -13.8, -13.3], "HSE06-D3(BJ)": [-11.9, -11.5, -11.2], "ωB97M-V": [-12.8, -12.2, -11.8], "spread": [2.7, 2.3, 2.1]}, "other_reactions": [{"equation": "Ru(C₅H₅)* + H₂ → RuH* + CpH", "doubts": ["Some of these results are doubtful; see the notes after them."], "r²SCAN+rVV10": {"top_eV": 1.09, "reaction_energy_with_the_by_product_in_the_gas_eV": 3.79, "the_same_with_the_product_settled_to_a_lower_form_which_the_rates_do_not_use_eV": 3.17}, "notes_on_the_results": {"doubts": ["At 250 °C its product mostly falls back.", "Another proposed path, which might be lower, came to nothing in DFT."]}}], "notes_on_the_results": {"doubts": ["The bound molecule has a bond far longer than in the gas (H–H, by 20%), so it's only loosely called whole.", "D3's coefficients for Ru switch near these structures, by a step of about 0.12 eV for each such atom, so HSE06-D3(BJ)'s values are less sure."]}}}, "comparison": {"about": "These are calculated steps on ideal slabs, and no forecast of whether or where a film grows, even where the methods agree. A rule that we built on such steps called 22 of 50 published cases of selective deposition rightly (44%), where always saying “no selectivity” gets 25. What follows comes from the same states as the rates above. The precursor's uptake is how often an empty site gains it for at least a second. Where the bound molecule stays that long, every collision is assumed to count, less any that a calculated saddle before that state turns back. Otherwise it's the collisions times the chance of its likeliest reaction that leaves its central atom there. It has a range where a product can fall back or carry that atom off, or where the whole molecule, if it ignored its neighbours, would fill most sites but leaves within a second, as the further step that uses that state up takes a second or no time. Where r²SCAN+rVV10 has a by-product leave within that second, its calculated exit is the further step, and gives no range.", "log10_of_the_precursor's_uptake_on_Ru(0001)_over_that_on_Al₂O₃": {"r²SCAN+rVV10": [20.1, 17.2, 15.1], "rev-vdW-DF2": [20.2, 17.2, 15.2], "optB88-vdW": [16.9, 14.5, 12.9], "spread": [3.3, 2.7, 2.3]}, "at_250_C": "By r²SCAN+rVV10, on Ru(0001) the precursor binds by 2.7 eV and stays, and is assumed to be taken up at every collision, which is an upper limit, as any barrier on its way in is left out. On Ru(0001) its bound state already has a bond far longer than in the gas, and so is partly reacted. On Al₂O₃ the precursor is taken up by reacting (O–H* + RuCp₂ → O–Ru(C₅H₅)* + CpH), at under 10^-10 s⁻¹. Its calculated uptake is at least tenfold faster on Ru(0001) by all 3 methods."}}